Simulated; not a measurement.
{"formula": "TaNbGaC", "space_group": "P-6m2", "property": "Bader charges", "method": {"name": "r²SCAN, with Bader's analysis of the density", "program": "our DFT code", "known_error": "In our tests on over 100 crystals, our DFT code's and VASP's mean charges of an element differed by 0.01 e in the median, and by about 0.3 e at most, in perchlorates, where our DFT code's match a calculation with all the electrons."}, "notes": ["A Bader charge is not an oxidation state: in a salt it's usually smaller, and in an alloy it also counts how the atoms share the space.", "Our own script averages the atoms' charges, and gives any maximum of the density on a bond between two like atoms of a non-metal or metalloid to those atoms.", "Electrons between the atoms, as in an electride, count as an atom's unless the density has a maximum there.", "The values leave out spin–orbit coupling."], "values": {"mean_charges_e": {"Ta": 1.36, "Nb": 1.26, "Ga": -0.68, "C": -1.94}, "mean_basin_volumes_Å3": {"Ta": 13.7, "Nb": 13.7, "Ga": 18.8, "C": 11.0}}, "structure": {"cell": {"a": 3.122, "c": 13.564}, "sites": [["Ta", "2g", 0, 0, 0.3413], ["Nb", "2h", "1/3", "2/3", 0.1604], ["Ga", "1a", 0, 0, 0], ["Ga", "1d", "1/3", "2/3", 0.5], ["C", "2i", "2/3", "1/3", 0.2521]], "relaxed_in": "r²SCAN", "starting_structure": "a calculated one from the Open Quantum Materials Database"}, "ground_state": {"method": "r²SCAN", "program": "our DFT code", "energy_above_hull_meV_per_atom": 9, "magnetic_order": "none"}, "run_times": {"this_property": ["Our DFT code, r²SCAN single point with Bader charges (8 atoms, 1,024 k-points): 30 s on 4 vCPUs (AMD EPYC)."]}}